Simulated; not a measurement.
{"formula": "Y2Si2O7", "space_group": "P2_1/c", "property": "point defect", "of": {"defect": "interstitial Y"}, "method": {"name": "r²SCAN supercell at one k-point, searched from several starting structures in PBEsol, corrected for its size, and set against HSE06's band edges", "program": "VASP 6.6.1, with our DFT code for the band edges and the permittivity, and pydefect 0.10.1 for the correction", "known_error": "This sort of defect wasn't checked systematically, but donors' levels deeper than 0.1 eV were 0.4 eV from measured ones on average, and anion vacancies' 0.6 eV; formation energies were 0.5 eV off for Schottky and Frenkel pairs, nearly all in halides, and a like calculation of neutral oxygen vacancies was 0.8 eV off."}, "notes": ["Charges from +3 to −3 were calculated, in a supercell of 88 atoms whose images lie 10.4 Å apart. There, at one mean-value k-point, away from Γ, VASP relaxed 16 defect structures with PBEsol, and then, with r²SCAN, the best at each charge that the defect held. A relaxation stops, often at its first step in the second functional, once it is predicted to gain under 4 meV more in the first or 8 meV in the second, and that gain is counted. One that runs out of steps may have up to 50 meV left. The size correction (after Kumagai and Oba) uses a static permittivity of 8.5 to 10.3 by axis.", "The remaining notes are on the crystal's structure and ground state.", "The gap in r²SCAN is typically 20 to 30% too narrow, by our tests."], "caution": "Some of these results are doubtful; see the notes after them.", "values": {"host_band_gap_eV": 6.73, "stable_charges": [3, 2, 1, 0, -2, -3], "further_charges_may_be_stable": true, "transition_levels": [{"charges": "+3/+2", "above_valence_band_eV": 4.03, "below_conduction_band_eV": 2.7}, {"charges": "+2/+1", "above_valence_band_eV": 5.05, "below_conduction_band_eV": 1.67}, {"charges": "+1/0", "above_valence_band_eV": 5.82, "below_conduction_band_eV": 0.91}, {"charges": "0/-2", "above_valence_band_eV": 6.39, "below_conduction_band_eV": 0.34}, {"charges": "-2/-3", "above_valence_band_eV": 6.55, "below_conduction_band_eV": 0.17}], "formation_energy_with_fermi_level_at_valence_band_top_eV": {"+3": -7.97, "+2": -3.95, "+1": 1.11, "0": 6.93, "-1": 13.37, "-2": 19.71, "-3": 26.26}, "formation_energy_with_fermi_level_in_mid_gap_eV": 2.12, "growth_for_these_energies": {"favours_the_defect": "most", "chemical_potentials_from_elements_at_0_K_eV": {"Y": -2.99}, "in_equilibrium_with": ["elemental Si", "solid Y₂SiO₅ from the Materials Project"]}, "opposite_growth": {"chemical_potentials_from_elements_at_0_K_eV": {"Y": -8.56}, "in_equilibrium_with": ["O₂ gas at 1000 K and 1 bar", "solid SiO₂ from the Materials Project"], "adds_to_formation_energy_eV": 5.58}, "unpaired_electrons": {"+3": 0, "+2": 1, "+1": 0, "0": 1, "-2": 1, "-3": 0}, "capture_of_a_carrier": {"charge_before": 2, "captures": "hole", "zero_phonon_line_eV": 4.03, "relaxation_energy_eV": 1.31, "mean_phonon_energy_meV": 57, "huang_rhys_factor": null, "classical_barrier_to_nonradiative_capture_eV": 1.4, "emission_peak_if_radiative_eV": 2.72, "emission_width_at_300_K_eV": 0.72}}, "structure": {"cell": {"a": 4.701, "b": 10.852, "c": 5.595, "beta": 96.09}, "sites": [["Y", "4e", 0.388, 0.1507, 0.5927], ["Si", "4e", 0.1405, 0.6118, 0.3566], ["O", "2a", 0, 0, 0], ["O", "4e", 0.1178, 0.2019, 0.2512], ["O", "4e", 0.2946, 0.5513, 0.135], ["O", "4e", 0.3771, 0.6823, 0.5399]], "relaxed_in": "r²SCAN", "starting_structure": "a calculated one from the Materials Project"}, "ground_state": {"method": "r²SCAN", "program": "our DFT code", "energy_above_hull_meV_per_atom": 0, "magnetic_order": "none"}, "notes_on_the_results": {"notes": ["Aligned by the mean electrostatic potential, HSE06's valence-band top lies 0.81 eV below r²SCAN's, and its conduction-band bottom 0.30 eV above r²SCAN's, whose gap is 5.61 eV with the supercell's settings. Unless it is said below, a deep level stays put while those edges move, so its depth changes by that edge's shift.", "The level (0/−2) takes more than one electron at once, but there the charge −1 lies 0.06 eV higher, so near that a negative U isn't shown.", "At a charge of +3, it has 6 O at 2.19 to 2.62 Å, and one Y atom has moved 1.5 Å away from it. At a charge of +2, with one unpaired electron and 76% of the atoms' spin on two Y, it has 7 O at 2.23 to 2.59 Å, and one Y atom has moved 0.8 Å away from it. At a charge of +1, it has 7 O at 2.29 to 2.56 Å, and 2 O atoms have moved 0.8 Å away from it. At a charge of 0, with one unpaired electron and 87% of the atoms' spin on four Y, it has 7 O at 2.29 to 2.60 Å, and 2 O atoms have moved 0.9 Å away from it. At a charge of −2, with one unpaired electron and 67% of the atoms' spin on two Y, it has 7 O at 2.30 to 2.64 Å and 1 Si at 2.76 Å, and one Y atom has moved 1.3 Å away from it.", "From its element at 0 K, whatever else that would form, it costs 2.99 eV less.", "At a charge of +2 the defect can capture a hole from the valence-band top, which frees 4.03 eV. The atoms then move, by 7.8 amu^½ Å in mass-weighted distance, and give 1.31 eV to phonons, so the emission peaks at 2.72 eV. Of that relaxation, 0.47 eV is the correction for the cell's size, mostly for the ions' polarisation beyond it. The motion and its forces are only those within the cell. By the forces that set off that motion, the phonons' mean energy is 57 meV, and so the Huang–Rhys factor is 23. That makes the band 0.64 eV wide at half its height in the cold, and 0.72 eV at 300 K. The two states' parabolas cross 1.4 eV up, which is the classical barrier to capture without light. Any error in HSE06's gap passes into these energies. Stiff modes rule the phonons' mean energy, and far softer ones the atoms' motion, so that Huang–Rhys factor can't be trusted. The hole is taken from its band's edge, though by this method it first traps itself in this crystal, by 0.80 eV, which would lower the zero-phonon line by as much. In our tests in GaN, this method's emission peaks were 0.15 to 0.9 eV too low.", "That near the conduction-band bottom, and at so high a charge, (−2/−3) may not lie in the gap at all, given the error of the correction for the cell's size.", "O₂ is taken as no richer than at 1000 K and 1 bar, and all else is at 0 K. With the Fermi level less than 2.66 eV above the valence-band top its energy is below zero, so it would form until it had pushed the Fermi level back.", "The size correction reaches 2.2 eV, so the energy at a charge of +3 is less sure. The level (−2/−3) lies inside r²SCAN's own conduction band, and would leave the gap if it moved with that edge to HSE06's. Its structure at a charge of −3 isn't described here, and may differ by bonds that are broken or made. Each charge's spin was chosen in PBEsol, at a k-point that splits degenerate levels, so a higher one may be the true one. Only its likeliest places were calculated, so a lower one may have been missed. Only the nearest neighbours are listed, so longer bonds may be left out. Where Y has a partly filled d shell, its levels are less sure, since r²SCAN misplaces such a shell. HSE06 often makes so wide a gap too narrow, by a few tenths of an eV or, in the widest, by over 2 eV, so levels may lie further from one edge or both than is given, and one just inside the true gap may be missed. The edges' error also passes into the formation energies of charged states, and of those with a shallow or localised carrier.", "Another form of this crystal is 1 meV per atom lower, so this one may be unstable to a distortion that this supercell can't hold."]}, "run_times": {"this_property": ["Our DFT code, r²SCAN single point (22 atoms, 40 k-points): 12 s on 4 vCPUs (Intel Xeon 6975P-C).", "Our DFT code, HSE06 single point with band energies (22 atoms, 20 k-points, bands at 3 k-points): 71 s on 16 vCPUs (AMD EPYC).", "Our DFT code, r²SCAN single point with band energies (22 atoms, 72 k-points, bands at 4 k-points): 15 s on 4 vCPUs (AMD EPYC).", "Our DFT code, r²SCAN DFPT Γ-point phonons, permittivity and Born charges with their ground state (22 atoms, 40 k-points, further k-points of its own for the field's response): 2.4 min on 4 vCPUs (Intel Xeon 6975P-C).", "pydefect, finite-size charge corrections, 22 runs: 2 to 4 s each on 4 vCPUs, summing to 59 s.", "Its runs, timed or not, include those on the perfect crystal, and any on an element, but not those behind its hull of competing phases."]}}